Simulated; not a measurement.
{"formula": "SrCl2", "space_group": "Fm-3m", "property": "relaxed structure and ground state", "method": {"name": "BEEF-vdW", "program": "VASP 6.6.1", "in_general": "The crystal is relaxed with density functional theory in VASP, a plane-wave PAW code, using BEEF-vdW, a nonlocal van der Waals functional that was trained on molecules, solids and surfaces, with spin. DFT starts from a learned potential's guess (PET-MAD or PET-OMat) where that lies near the starting structure, and from the starting structure too where the guess goes far. A few collinear magnetic orders are tried wherever a moment survives, and the relaxation keeps the starting symmetry unless such an order lowers it. All this is at 0 K, for perfectly ordered crystals, without zero-point energy, spin–orbit coupling or a Hubbard U. VASP gives the energies, forces and stresses, and our own optimiser moves the atoms and the cell, with the stress corrected for the finite cutoff."}, "values": {"volume_Å3_per_atom": 29.82, "density_g_per_cm3": 2.94, "formation_energy_eV_per_atom": -2.703, "band_gap_eV": 5.32, "least_direct_gap_eV": 5.62, "magnetic_order": "none"}, "structure": {"cell": {"a": 7.1}, "sites": [["Sr", "4a", 0, 0, 0], ["Cl", "8c", 0.25, 0.25, 0.25]], "relaxed_in": "BEEF-vdW", "starting_structure": "a measured one from the Crystallography Open Database", "before_relaxation": {"space_group": "Fm-3m", "cell": {"a": 6.971}, "sites": [["Sr", "4a", 0, 0, 0], ["Cl", "8c", 0.25, 0.25, 0.25]]}}, "measured": ["Measured at an unlisted temperature: a = 6.971 Å (Brauer and Müller, Zeitschrift für anorganische und allgemeine Chemie 295, 218, 1958; COD 1541509). The relaxed volume is 5.7% larger."], "notes_on_the_results": {"notes": ["Relaxed SrCl₂: space group Fm-3m, 3 atoms in the primitive cell, 29.82 Å³ per atom, 2.94 g/cm³", "Neighbours: Sr has 8 Cl at 3.07 Å [SrCl₈ cube]. Cl has 4 Sr at 3.07 Å.", "Formation energy: −2.703 eV per atom, from fcc Sr (space group Fm-3m) and Cl₂ molecules.", "Magnetism: no moments survive from a start with parallel spins.", "Band gap (BEEF-vdW): 5.32 eV, indirect, from X to Γ. The least direct gap is 5.62 eV, at Γ."]}, "run_times": {"this_calculation": ["VASP, BEEF-vdW single point, 2 runs (3 atoms): 18 s (4×4×4 k-mesh, spin-polarised, light settings) and 22 s (6×6×6 k-mesh) on 16 vCPUs (AMD EPYC).", "The learned potential PET-OMat, finite-difference Hessian to precondition DFT's relaxation (3 atoms): 6 s on 4 vCPUs (AMD EPYC).", "VASP, BEEF-vdW relaxation (3 atoms, 4×4×4 k-mesh, 3 steps): 54 s on 16 vCPUs (Intel Xeon).", "VASP, BEEF-vdW single point with band energies (3 atoms, 5×5×5 k-mesh, bands at 34 k-points): 22 s on 16 vCPUs (Intel Xeon).", "Together these used 31 vCPU-minutes."]}}